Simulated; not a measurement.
{"formula": "SrAu10Ge2", "space_group": "Fmmm", "property": "plasma frequency and Fermi velocity", "method": {"name": "r²SCAN", "program": "The DFT code and BoltzTraP2 26.3.1", "known_error": "In our tests on 28 metals, its plasma frequencies missed the measured ones by 13% in the median and were mostly too high, most of all in the magnets Fe and FeSn, at 1.7 and 2.6 times the measured."}, "notes": ["BoltzTraP2 interpolated the bands from 2835 irreducible k-points. The sums over the Fermi surface are at 300 K, without spin–orbit coupling. The plasma frequency is Drude's, unscreened. All electrons are taken to have one mean free path λ, which isn't calculated. Correlations that make electrons heavier are left out."], "structure": {"cell": {"a": 5.863, "b": 12.531, "c": 13.782}, "sites": [["Sr", "4a", 0, 0, 0], ["Au", "8e", 0.25, 0.25, 0], ["Au", "16m", 0, 0.1101, 0.3873], ["Au", "16m", 0, 0.1684, 0.1714], ["Ge", "8d", 0.25, 0, 0.25]], "relaxed_in": "r²SCAN", "starting_structure": "a calculated one from the Alexandria database"}, "values": {"plasma_frequency_eV": 4.91, "rms_fermi_velocity_1e5_m_per_s": 7.71, "resistivity_times_mean_free_path_1e-16_ohm_m2": 16.7, "lowest_plasma_frequency_eV": 4.36, "highest_plasma_frequency_eV": 5.62, "resistivity_times_mean_free_path_along_best_axis_1e-16_ohm_m2": 13.2, "resistivity_times_mean_free_path_along_worst_axis_1e-16_ohm_m2": 20.9}, "ground_state": {"method": "r²SCAN", "program": "dft", "energy_above_hull_meV_per_atom": 91, "magnetic_order": "none"}, "notes_on_the_results": {"notes": ["The plasma frequency is 5.62 eV along a, 4.68 along b and 4.36 along c, with a root mean square of 4.91. On their own k-mesh, these sums have 0.30 states per eV and atom at the Fermi level.", "The resistivity times λ is 13.2 × 10⁻¹⁶ Ω m² along a, 18.0 along b and 20.9 along c, with a harmonic mean of 16.7."]}, "run_times": {"this_property": ["r²SCAN single point with band energies, 13 runs (13 atoms, 240 k-points): from 10 s (bands at 69 k-points) to 2.2 min (bands at 320 k-points) on 16 vCPUs, summing to 8.0 min.", "BoltzTraP2, band interpolation and Boltzmann transport, 5 runs (13 atoms, 6 bands): from 7 s (69 irreducible k-points) to 48 s (2,835 irreducible k-points) on 4 vCPUs (AMD EPYC), summing to 85 s.", "Together these used 2.2 vCPU-hours."]}}